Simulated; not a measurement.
{"formula": "P4S3", "space_group": "Pnma", "property": "relaxed structure and ground state", "method": {"name": "LAK", "program": "VASP 6.6.1", "in_general": "The crystal is relaxed with density functional theory in VASP, a plane-wave PAW code, using LAK, a meta-GGA functional, with spin. DFT starts from a learned potential's guess (PET-MAD or PET-OMat) where that lies near the starting structure, and from the starting structure too where the guess goes far. A few collinear magnetic orders are tried wherever a moment survives, and the relaxation keeps the starting symmetry unless such an order lowers it. All this is at 0 K, for perfectly ordered crystals, without zero-point energy, spin–orbit coupling, a Hubbard U or long-range dispersion forces. VASP gives the energies, forces and stresses, and our own optimiser moves the atoms and the cell, with the stress corrected for the finite cutoff."}, "structure": {"cell": {"a": 10.763, "b": 9.819, "c": 14.052}, "sites": [["P", "4c", 0.0214, 0.25, 0.0075], ["P", "4c", 0.0754, 0.25, 0.2375], ["P", "4c", 0.2073, 0.25, 0.6766], ["P", "4c", 0.4683, 0.25, 0.9692], ["P", "8d", 0.0483, 0.1363, 0.7417], ["P", "8d", 0.2259, 0.136, 0.1616], ["S", "4c", 0.1643, 0.25, 0.5309], ["S", "4c", 0.4288, 0.25, 0.3603], ["S", "8d", 0.0635, 0.5859, 0.375], ["S", "8d", 0.1457, 0.0867, 0.0304]], "relaxed_in": "LAK", "starting_structure": "a calculated one from the Materials Project", "before_relaxation": {"space_group": "Pnma", "cell": {"a": 10.702, "b": 9.864, "c": 14.258}, "sites": [["P", "4c", 0.0228, 0.25, 0.0097], ["P", "4c", 0.0797, 0.25, 0.2358], ["P", "4c", 0.208, 0.25, 0.6789], ["P", "4c", 0.4683, 0.25, 0.965], ["P", "8d", 0.048, 0.137, 0.7428], ["P", "8d", 0.2301, 0.1366, 0.16], ["S", "4c", 0.1651, 0.25, 0.5357], ["S", "4c", 0.4315, 0.25, 0.3595], ["S", "8d", 0.0634, 0.5868, 0.3724], ["S", "8d", 0.1475, 0.0875, 0.0318]]}}, "values": {"volume_Å3_per_atom": 26.52, "density_g_per_cm3": 1.97, "formation_energy_eV_per_atom": -0.173, "band_gap_eV": 3.04, "least_direct_gap_eV": 3.06, "magnetic_order": "none"}, "notes_on_the_results": {"notes": ["Relaxed P₄S₃: space group Pnma, 56 atoms in the primitive cell, 26.52 Å³ per atom, 1.97 g/cm³", "Neighbours: P1 and P4 have 3 S at 2.11 Å. P2, P3, P5 and P6 have 1 S at 2.09 to 2.10 Å and 2 P at 2.23 to 2.24 Å. S1, S2, S3 and S4 have 2 P at 2.09 to 2.11 Å (103° apart).", "The strongest bonds, judged by their lengths, form separate P₄S₃ groups, and the shortest contact between those is S–S at 3.67 Å.", "DFT ends in this structure both from the starting structure and from a learned potential's guess.", "Formation energy: −0.173 eV per atom, from black P (space group Cmce; measured enthalpies usually start from red P or else from white P, which lies higher) and orthorhombic S₈ (space group Fddd).", "Magnetism: no moments survive from a start with parallel spins.", "Band gap (LAK): 3.04 eV, indirect, from Γ to a point near k = (0, 0.3, 0). At their nearest, the two edges' k-points lie 0.19 Å⁻¹ apart. The least direct gap is 3.06 eV, at Γ. Here k is in the reciprocal axes of the conventional cell."]}, "run_times": {"this_calculation": ["The learned potential PET-MAD, first guess at the structure, which DFT may not use (56 atoms): 13 s on 4 vCPUs (Intel Xeon).", "VASP, LAK single point, 2 runs (56 atoms, 4 k-points, spin-polarised, light settings): 7.6 to 9.1 min each on 16 vCPUs (Intel Xeon).", "The learned potential PET-OMat, finite-difference Hessian to precondition DFT's relaxation, 4 runs (56 atoms): 11 to 18 s each on 4 vCPUs (Intel Xeon), summing to 53 s.", "VASP, LAK relaxation, 3 runs (56 atoms, 4 k-points): from 15 min (3 steps) to 50 min (13 steps) on 16 vCPUs (Intel Xeon), summing to 90 min.", "VASP, LAK relaxation (56 atoms, 3×3×3 k-mesh, 3 steps): 19 min on 32 vCPUs (AMD EPYC).", "VASP, LAK single point with band energies (56 atoms, 8 k-points, bands at 45 k-points): 67 min on 16 vCPUs (Intel Xeon).", "Together these used 57 vCPU-hours."]}}